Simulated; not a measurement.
{"formula": "La2Au4Ga3Si", "space_group": "P-4m2", "property": "electric field gradients and quadrupole couplings", "method": {"name": "r²SCAN", "program": "dft", "known_error": "These runs use's own PAW data, which differ from the ground state's."}, "notes": ["The gradients are for atoms at rest. Vzz is the tensor's principal value of largest size. A coupling is the size of eQVzz/h, for the isotope's tabulated quadrupole moment Q (Stone, IAEA, INDC(NDS)-0833, 2021). A site's number counts its element's sites in the structure's order.", "Spin–orbit coupling is left out, which can move the gradients at and beside Au. In our tests it moved some heavy elements' by next to nothing, and Bi's in Bi₂Se₃ by over half."], "caution": "Some of these results are doubtful; see the notes after them.", "values": {"sites": {"La": {"Vzz_1e21_V_per_m2": 3.7, "asymmetry": 0.63, "isotope": "139La", "quadrupole_coupling_size_MHz": 18.4, "highest_NQR_line_MHz": 3.78}, "Au1": {"Vzz_1e21_V_per_m2": -8.78, "asymmetry": 0.0, "Vzz_axis": "along c", "isotope": "197Au", "quadrupole_coupling_size_MHz": 116, "highest_NQR_line_MHz": 58.1}, "Au2": {"Vzz_1e21_V_per_m2": -7.6, "asymmetry": 0.0, "Vzz_axis": "along c", "isotope": "197Au", "quadrupole_coupling_size_MHz": 101, "highest_NQR_line_MHz": 50.3}, "Au3": {"Vzz_1e21_V_per_m2": 2.48, "asymmetry": 0.5, "Vzz_axis": "along c (towards a neighbouring Ga)", "isotope": "197Au", "quadrupole_coupling_size_MHz": 32.8, "highest_NQR_line_MHz": 17.0}, "Ga1": {"Vzz_1e21_V_per_m2": -6.43, "asymmetry": 0.0, "isotope": "69Ga", "quadrupole_coupling_size_MHz": 26.6, "highest_NQR_line_MHz": 13.3}, "Ga2": {"Vzz_1e21_V_per_m2": null}, "Si": {"Vzz_1e21_V_per_m2": -2.61, "asymmetry": 0.0}}}, "structure": {"cell": {"a": 4.469, "c": 10.3}, "sites": [["La", "2g", 0, 0.5, 0.2537], ["Au", "1a", 0, 0, 0], ["Au", "1b", 0.5, 0.5, 0], ["Au", "2g", 0, 0.5, 0.6211], ["Ga", "1c", 0.5, 0.5, 0.5], ["Ga", "2g", 0, 0.5, 0.8681], ["Si", "1d", 0, 0, 0.5]], "relaxed_in": "r²SCAN", "starting_structure": "a calculated one from the Alexandria database"}, "ground_state": {"method": "r²SCAN", "program": "dft", "energy_above_hull_meV_per_atom": 20, "magnetic_order": "none"}, "notes_on_the_results": {"notes": ["In 10²¹ V/m², Vzz comes out as −0.3 (asymmetry 0.28) at Ga2. That isn't given as a value, since it changes much with the k-points.", "At Au3, a coarser mesh of k-points changes the gradient by 9%.", "By Löwdin's projections in the DFT code, Au1's d orbitals hold 9.58 electrons, and dxy + dx²−y² − (dxz + dyz)/2 − dz² is +0.02, with z along the axis of Vzz; Au2's d orbitals hold 9.58 electrons, and dxy + dx²−y² − (dxz + dyz)/2 − dz² is +0.02, with z along the axis of Vzz; Au3's d orbitals hold 9.49 electrons, and dxy + dx²−y² − (dxz + dyz)/2 − dz² is −0.02, with z along the axis of Vzz. These counts move charge from anions to cations, so they compare only between sites with like neighbours, and to about 0.03 electron. A positive imbalance makes Vzz more positive, but uneven p orbitals, which aren't counted, often outweigh it.", "The gradient at Au1, Au2 and Au3 is less sure than the known error says. Those of linear gold(I) were 11 to 38% too small, and those of square-planar gold(III) up to 1.9 mm/s off, most of all where the measured one is near zero.", "At La, Ga1 and Si, a coarser mesh of k-points may change the gradient by up to a quarter, or by 0.04 × 10²¹ V/m² where it is small."]}, "run_times": {"this_property": ["r²SCAN single point with electric field gradients (10 atoms, 1,960 k-points): 3.6 min on 4 vCPUs (Intel Xeon).", "r²SCAN single point with electric field gradients on a coarser k-mesh as a check (10 atoms, 968 k-points): 43 s on 4 vCPUs (Intel Xeon).", "r²SCAN single point (10 atoms, 432 k-points): 46 s on 4 vCPUs (AMD EPYC).", "Together these used 20 vCPU-minutes."]}}